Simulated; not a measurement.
{"formula": "FeZn4", "space_group": "I4/m", "property": "magnetic ground state among collinear orders", "method": {"name": "r²SCAN", "program": "dft", "known_error": "On metals of V to Ni other than oxides and halides in our tests, it told rightly whether a magnet has a net moment or is an antiferromagnet in 82 of 96, made strong magnets' net moments 14% too large on average, and gave moments to 13 of 22 that have no magnetic order. Its competing phases and elements may have used any of our builds. Put on one zero, their energies agreed within 0.13 meV per atom in nine of ten, but about one magnetic run in fifty ended in another state."}, "notes": ["The moments are spins alone, and a site's is that within a sphere whose radius is about 0.4 of its atom's shortest bond.", "r²SCAN puts the magnetic metals Cr, Fe and Co too low in energy beside many of their compounds, so one that has been made can seem unstable, most of all where that element is among its competing phases.", "Plain r²SCAN's moments in the antiferromagnetic metals that we tested were about right where the measured ones are large, but 1 to 2 μB too high where those are about 2 μB or less. Plain r²SCAN also gives moments, small or large, to many metals that have no magnetic order."], "caution": "Some of these results are doubtful; see the notes after them.", "structure": {"cell": {"a": 5.952, "c": 3.782}, "sites": [["Fe", "2a", 0, 0, 0], ["Zn", "8h", 0.2059, 0.4007, 0]], "relaxed_in": "r²SCAN", "starting_structure": "a calculated one from the Alexandria database"}, "values": {"magnetic_order": "antiferromagnetic", "kind_of_order_is_decided_in_this_method": true, "net_moment_μB_per_formula_unit": 0.0, "site_moments_μB": {"Fe": [2.57, -2.57]}, "list_of_orders": [{"order": "the ground state's order (spins opposed in none of the Fe–Fe pairs at 3.73 Å, all at 4.63 Å and none at 6.00 Å)", "energy_meV_per_magnetic_atom": -94}, {"order": "spins opposed in half of the Fe–Fe pairs at 3.73 Å, 3/4 at 4.63 Å and 1/4 at 6.00 Å", "energy_meV_per_magnetic_atom": -45}, {"order": "spins opposed in none of the Fe–Fe pairs at 3.73 Å, half at 4.63 Å and all at 6.00 Å", "energy_meV_per_magnetic_atom": -37}, {"order": "spins opposed in all of the Fe–Fe pairs at 3.73 Å, half at 4.63 Å and none at 6.00 Å", "energy_meV_per_magnetic_atom": -24}, {"order": "parallel spins", "energy_meV_per_magnetic_atom": 0}]}, "ground_state": {"method": "r²SCAN", "program": "dft", "energy_above_hull_meV_per_atom": 52}, "notes_on_the_results": {"notes": ["By their coarse meshes of k-points, the list's energies can be several meV off.", "Spins are parallel out to 3.78 Å, and opposed in all of the Fe–Fe pairs at 4.61 Å and in none at 5.95 Å. The spins form alternating (100) layers, 3.0 Å apart.", "This is the lowest state found from seven collinear starts. The list's distances and energies, per Fe, are from rougher runs with fewer k-points, on the structure relaxed from parallel spins. With the two compared states relaxed and with the full k-points, this state lies 108 meV per Fe below parallel spins. The list leaves out further states, from −13.3 up."]}}